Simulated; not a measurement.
{"title": "BH₃(g) → BH₂* + H*, at the two atoms of one dimer (bare Si and bare Si) on Si(001)-2×1, with one Ga atom just under the site", "sort": "dissociative adsorption", "process": "epitaxy on Si from the vapour, or its doping, pretreatment or contamination", "equation": "BH₃(g) → BH₂* + H*", "surface": "Si(001)-2×1, with one Ga atom just under the site: rows of dimers, eight to a cell. It is clean. The site is the two atoms of one dimer (Si and Si), which are bare. In the equation, * marks a group on the surface.", "molecules": ["borane"], "series": [{"series": "dissociative adsorption, as a guest atom changes (reaction: BH₃(g) → BH₂* + H*; crystal: Si; face: (001)-2×1; cover of the other sites: none; at the two atoms of one dimer (bare Si and bare Si))", "what_changes": "a guest atom", "here": "with one Ga atom just under the site"}, {"series": "dissociative adsorption, as the reaction changes (crystal: Si; face: (001)-2×1; cover of the other sites: none; a guest atom: with one Ga atom just under the site; at the two atoms of one dimer (bare Si and bare Si))", "what_changes": "the reaction", "here": "BH₃(g) → BH₂* + H*"}], "method": {"slab": "The slab has 7 atomic layers, and was built at the bulk's r²SCAN+rVV10 lattice constants. Its lowest two layers are held, as is the underside's ending of H. The top's reconstruction and cover were chosen, and weren't tested against others. For this record DFT relaxed all but the 64 held atoms of the slab's 144 (GaSi₁₁₁H₃₂), in a periodic cell of 15.37 by 15.37 Å at 90° (2.36 nm²) that is 25 Å high.", "dft": "Plane-wave PAW DFT in our DFT code, with a cutoff of 510 eV (around which the plane waves fade out), the single k-point (0.25, 0.25), Gaussian smearing of 0.02 eV and a dipole correction. Each gas is one molecule in a box, at the same cutoff. Structures were converged on r²SCAN+rVV10's own forces, to 0.03 eV/Å unless a doubt says otherwise, by our optimiser, in which a learned potential only chooses the next point. Each energy is then a single point with a search for lower electronic states, magnetic ones included. The values in HSE06-D3(BJ), rev-vdW-DF2 and RPBE are such single points on r²SCAN+rVV10's structures, and not those methods' own minima or saddles. RPBE has no dispersion term, so can put a state that dispersion binds, as it does a large adsorbed molecule, far too high.", "search": "Paths were searched with the potential PET-MAD (PET-MAD-S 1.6, learned from r²SCAN without spin), with D3(BJ) added. From 2 choices of reacting atoms it relaxed 215 poses with the bonds half made, tried to climb from 27 of them to saddles, and drove the bonds from 36 other starts, and found 35 paths, repeats included. Some of those tries were on this slab with its other bare atoms of group IV capped by H, since the potential can let them catch the fragments. A saddle from there was only a first guess on the bare slab. 3 of the lowest paths were then tried in DFT. The record gives one that runs downhill from the gas if there is one, and otherwise the lowest, preferring those without side reactions. Each saddle has a negative curvature in DFT, and was followed down on both sides. A lower path, or another reaction altogether, may exist. Any barrier between the gas and the path's start wasn't searched for in DFT.", "zero_point_terms": "They are harmonic, from the vibrations of 10 atoms at and around the reacting bonds, with all the others held. Each is for r²SCAN+rVV10's own states, and needn't suit a method whose value is between others.", "warnings": "The optimiser's points go through the program's interface for dynamics, which can warn of a trajectory's energy whenever the search jumps to an unrelated structure. A real change of electronic state at a given structure shows against its single point, and is then listed as a doubt."}, "known_errors": ["This sort of step missed our check against measurements. Against 3 measured activation energies of hydrides' and HCl's sticking on Si(001) and Ge(001), with zero-point terms added and the lowest of our mechanisms for each, r²SCAN+rVV10 was off by 0.33 eV on average (98% of their mean size), and too low in each. On the same structures the error was 0.26 eV (77%) in HSE06-D3(BJ), 0.21 eV (62%) in rev-vdW-DF2, 0.19 eV (57%) in RPBE. An apparent activation energy of sticking is only a rough measure of the saddle's energy from the gas.", "In 94 random steps of this kind, a second search with two to four times the tries found a path more than 0.1 eV lower, or one with no barrier, in 6, where barriers averaged 1.0 eV. Six slower ones hadn't ended, and neither search can find a mechanism that wasn't among its routes.", "On our structures, mostly of non-metals, VASP's single points repeated 133 of r²SCAN+rVV10's barriers to 0.008 eV on average (1% of their mean size), and 159 reaction energies to 0.012 eV (1%). A finer k-mesh moved such values by under 0.01 eV on average (under 1%), and by 0.17 eV at most.", "Energies are electronic ones, extrapolated to no smearing, with no zero-point, thermal or entropy terms and no spin–orbit coupling. They hold for this slab and coverage, and the slab's size wasn't varied for this case."], "doubts": ["Some of these results are doubtful; see the notes after them."], "reacting_bonds": {"site_and_mechanism": "BH₂ goes to a surface Si atom and H to the other", "bonds_to_form": ["B145–Si12", "H146–Si11"], "bonds_to_break": ["B145–H146"]}, "outcome": "One saddle was found on the path.", "values": [{"quantity": "barrier", "definition": "The energy of the saddle less that of the path's start.", "eV": {"r²SCAN+rVV10": 0.11, "HSE06-D3(BJ)": 0.12, "rev-vdW-DF2": 0.1, "RPBE": 0.1}, "agreement": "The slab's 3 methods with dispersion span 0.02 eV, or 18% of r²SCAN+rVV10's value.", "zero_point_term_to_add_eV": {"r²SCAN+rVV10": -0.05}}, {"quantity": "saddle's energy from the gas", "definition": "The energy of the saddle less that of the reactants apart. It's negative where the saddle lies below the gas's level.", "eV": {"r²SCAN+rVV10": -2.09, "HSE06-D3(BJ)": -2.04, "rev-vdW-DF2": -1.85, "RPBE": -1.55}, "agreement": "The slab's 3 methods with dispersion agree on the sign, and span 0.24 eV, or 11% of r²SCAN+rVV10's value. RPBE, without dispersion, has the same sign as r²SCAN+rVV10.", "zero_point_term_to_add_eV": {"r²SCAN+rVV10": 0.06}}, {"quantity": "reverse barrier", "definition": "The energy of the saddle less that of the path's end.", "eV": {"r²SCAN+rVV10": 0.02, "HSE06-D3(BJ)": 0.01, "rev-vdW-DF2": 0.02, "RPBE": 0.03}, "agreement": "The slab's 3 methods with dispersion span 0.01 eV.", "zero_point_term_to_add_eV": {"r²SCAN+rVV10": -0.01}}, {"quantity": "adsorption energy", "definition": "The energy of the path's start less that of the reactants apart. It's negative where the gas binds. In that state Si12–B145 formed already, though none of the step's bonds has parted. Only places near the reacting sites were searched.", "eV": {"r²SCAN+rVV10": -2.2, "HSE06-D3(BJ)": -2.16, "rev-vdW-DF2": -1.95, "RPBE": -1.65}, "agreement": "The slab's 3 methods with dispersion agree on the sign, and span 0.25 eV, or 11% of r²SCAN+rVV10's value. RPBE, without dispersion, has the same sign as r²SCAN+rVV10.", "zero_point_term_to_add_eV": {"r²SCAN+rVV10": 0.11}}, {"quantity": "reaction energy", "definition": "The energy of the path's end less that of the reactants apart. It's negative where the step releases energy. The product is the minimum in which this path ends, and may not be the lowest.", "eV": {"r²SCAN+rVV10": -2.11, "HSE06-D3(BJ)": -2.05, "rev-vdW-DF2": -1.87, "RPBE": -1.58}, "agreement": "The slab's 3 methods with dispersion agree on the sign, and span 0.24 eV, or 11% of r²SCAN+rVV10's value. RPBE, without dispersion, has the same sign as r²SCAN+rVV10.", "zero_point_term_to_add_eV": {"r²SCAN+rVV10": 0.07}}, {"quantity": "reaction energy to the lowest product found", "definition": "The same equation's energy, to the lowest product of a separate search over sites and conformers, which a learned potential proposed and DFT relaxed. No path to that product was calculated. This case's series take this value. Its route or site, before it relaxed: BH₂ goes to a surface Si atom and H to the other. In it Si11 is bonded to H146, Si27, Ga23 and Si12; Si12 is bonded to B145, Si28, Si11 and Si24; B145 is bonded to H148, H147, Si16, Si28 and Si12; H146 is bonded to Si11.", "eV": {"r²SCAN+rVV10": -2.41, "HSE06-D3(BJ)": -2.28, "rev-vdW-DF2": -2.11, "RPBE": -1.73}, "agreement": "The slab's 3 methods with dispersion agree on the sign, and span 0.30 eV, or 12% of r²SCAN+rVV10's value. RPBE, without dispersion, has the same sign as r²SCAN+rVV10."}], "notes": ["No rate is given, since the barrier or the vibrations that were calculated don't support one.", "HSE06-D3(BJ)'s values are less sure, since the program warned of the surface before the step, the path's start, the saddle and the path's end (dispersion reference change)."], "states": {"about": "All of these are r²SCAN+rVV10's, unless a key names another method. An atom's number is its place in the cell, and a bonded neighbour is any atom within about 1.3 times the sum of the covalent radii, which at a saddle can be a mere contact. Energies count from the surface before the step, with any arriving gas far away. An imaginary wavenumber is from DFT's curvature along a direction that the optimiser's model gave, so its size is a lower limit. Stiff vibrations are the harmonic ones above 1300 cm⁻¹, of the atoms around the reacting bonds alone. Bader's charges are left out where their basins were doubtful, and on a slab with covalent bonds between like atoms, where their signs can mislead. Löwdin's are on another scale, and are too positive by the electrons that their orbitals miss, as their mean shows. Atoms' moments are Hirshfeld's. A slab's gap and edges are those of the whole thin slab at its k-points, surface states and underside included, so they aren't the material's own. Those points omit Γ, so they can overstate even the slab's gap, and serve only to compare states. Where a molecule has no bound empty level, its LUMO is a state of its box. The dipole is the whole cell's, and is positive where its positive end is on top.", "in_order": [{"state": "the surface before the step", "is": "a minimum", "bonded_neighbours_Å": {"Si11": "Ga23 2.34, Si27 2.34, Si12 2.35", "Si12": "Si11 2.35, Si28 2.37, Si24 2.37"}, "loewdin_charges_e": {"Si11": 0.22, "Si12": -0.11, "mean of all atoms": 0.04}, "moments_muB": {"cell": 1.0, "Si7": 0.43, "Si12": 0.11}, "gap_eV": {"r²SCAN+rVV10": 0.49, "HSE06-D3(BJ)": 0.77}, "band_edges_from_the_vacuum_eV": {"r²SCAN+rVV10": {"highest_filled": -5.21, "lowest_empty": -4.72}, "HSE06-D3(BJ)": {"highest_filled": -5.34, "lowest_empty": -4.57}}, "dipole_e_Å": -0.22}, {"state": "the arriving gas", "is": "a molecule of BH₃", "lengths_Å": {"B145–H146": 1.19}, "stiff_vibrations_per_cm": [2560, 2691, 2692], "bonded_neighbours_Å": {"B145": "H147 1.19, H148 1.19, H146 1.19", "H146": "B145 1.19"}, "loewdin_charges_e": {"B145": 0.02, "H146": 0.06, "mean of all atoms": 0.05}, "homo_lumo_gap_eV": {"r²SCAN+rVV10": 6.27, "HSE06-D3(BJ)": 7.17}}, {"state": "the path's start", "is": "a minimum", "energy_eV": -2.2, "lengths_Å": {"B145–Si12": 2.03, "H146–Si11": 1.61, "B145–H146": 1.4}, "stiff_vibrations_per_cm": [1376, 1689, 2527, 2621], "bonded_neighbours_Å": {"Si11": "H146 1.61, B145 2.27, Si27 2.33, Si12 2.36, Ga23 2.35", "Si12": "B145 2.03, Si28 2.33, Si24 2.35, Si11 2.36", "B145": "H147 1.20, H148 1.20, H146 1.40, Si12 2.03, Si11 2.27", "H146": "B145 1.40, Si11 1.61"}, "loewdin_charges_e": {"Si11": 0.31, "Si12": 0.16, "B145": -0.48, "H146": 0.1, "mean of all atoms": 0.04}, "moments_muB": {"cell": 1.0, "Si8": 0.51}, "gap_eV": {"r²SCAN+rVV10": 0.6, "HSE06-D3(BJ)": 0.95}, "dipole_e_Å": -0.3, "other_bonds_since_the_reactants": "Si11–B145 formed"}, {"state": "the saddle", "is": "a saddle", "energy_eV": -2.09, "lengths_Å": {"B145–Si12": 1.97, "H146–Si11": 1.52, "B145–H146": 2.0}, "angles_deg": {"H146–B145–Si12": 102, "B145–H146–Si11": 90}, "imaginary_wavenumber_per_cm": 238, "stiff_vibrations_per_cm": [2039, 2561, 2660], "bonded_neighbours_Å": {"Si11": "H146 1.52, Si27 2.34, Si12 2.43, Ga23 2.36, B145 2.50", "Si12": "B145 1.97, Si28 2.34, Si24 2.35, Si11 2.43", "B145": "H148 1.19, H147 1.19, Si12 1.97, Si11 2.50", "H146": "Si11 1.52"}, "loewdin_charges_e": {"Si11": 0.21, "Si12": 0.19, "B145": -0.33, "H146": 0.02, "mean of all atoms": 0.04}, "moments_muB": {"cell": 1.0, "Si8": 0.51}, "gap_eV": {"r²SCAN+rVV10": 0.64, "HSE06-D3(BJ)": 0.99}, "dipole_e_Å": -0.28}, {"state": "the path's end", "is": "a minimum", "energy_eV": -2.11, "lengths_Å": {"B145–Si12": 1.95, "H146–Si11": 1.5, "B145–H146": 2.53}, "stiff_vibrations_per_cm": [2129, 2569, 2662], "bonded_neighbours_Å": {"Si11": "H146 1.50, Si27 2.34, Si12 2.46, Ga23 2.37", "Si12": "B145 1.95, Si28 2.34, Si24 2.36, Si11 2.46", "B145": "H147 1.19, H148 1.19, Si12 1.95", "H146": "Si11 1.50"}, "loewdin_charges_e": {"Si11": 0.19, "Si12": 0.21, "B145": -0.27, "H146": -0.02, "mean of all atoms": 0.04}, "moments_muB": {"cell": 1.0, "Si8": 0.51}, "gap_eV": {"r²SCAN+rVV10": 0.64, "HSE06-D3(BJ)": 0.99}, "dipole_e_Å": -0.26}]}, "structures": {"about": "Positions in Å of the reacting groups and the atoms that hold them, with the vacuum along +z. The slab is periodic in its plane, so two bonded atoms may be printed a cell apart. The minima and saddles are r²SCAN+rVV10's.", "the path's start": "Si11 8.57 7.84 14.84; Si12 10.92 7.73 15.02; Ga23 7.56 5.90 13.97; Si24 11.48 5.79 13.81; Si27 7.84 9.81 13.83; Si28 11.44 9.62 13.76; B145 9.83 7.83 16.73; H146 8.45 7.90 16.45; H147 9.93 8.88 17.29; H148 9.80 6.80 17.34", "the saddle": "Si11 8.48 7.86 15.00; Si12 10.90 7.73 15.01; Ga23 7.58 5.94 13.96; Si24 11.48 5.79 13.80; Si27 7.84 9.78 13.83; Si28 11.43 9.62 13.75; B145 10.18 7.84 16.83; H146 8.21 7.93 16.49; H147 10.10 8.91 17.35; H148 9.97 6.83 17.44", "the path's end": "Si11 8.45 7.87 15.08; Si12 10.91 7.73 15.02; Ga23 7.60 5.97 13.95; Si24 11.48 5.80 13.80; Si27 7.84 9.76 13.83; Si28 11.43 9.62 13.74; B145 10.48 7.84 16.91; H146 7.99 7.95 16.50; H147 10.36 8.91 17.42; H148 10.25 6.84 17.53"}, "notes_on_the_results": {"doubts": ["The program warned of the lowest product in HSE06-D3(BJ) (dispersion reference change)."]}, "run_times": ["relaxations with the learned potential PET-MAD and D3(BJ) (144 atoms): 55 s on 8 vCPUs (AMD EPYC).", "r²SCAN+rVV10 relaxation in our DFT code, with the learned potential PET-MAD choosing the steps, 11 runs (144 to 148 atoms): 223 to 3,365 s each on 16 vCPUs (AMD EPYC, Intel Xeon).", "r²SCAN+rVV10 single point in our DFT code, with a search for lower electronic states, 14 runs (144 to 148 atoms): 172 to 673 s each on 16 vCPUs (AMD EPYC, AMD EPYC 9755).", "search for the step's paths with the learned potential PET-MAD and D3(BJ), 2 runs (148 to 162 atoms): 1,551 to 2,716 s each on 16 vCPUs (AMD EPYC, Intel Xeon).", "r²SCAN+rVV10 relaxation of a molecule in our DFT code, with the learned potential PET-MAD choosing the steps (4 atoms): 18 s on 8 vCPUs (AMD EPYC).", "r²SCAN+rVV10 single point of a molecule in our DFT code, with a search for lower electronic states (4 atoms): 20 s on 8 vCPUs (AMD EPYC).", "r²SCAN+rVV10 search for saddles and their ends in our DFT code, with the learned potential PET-MAD choosing the steps (148 atoms): 2,634 s on 16 vCPUs (Intel Xeon).", "search for the lowest product with the learned potential PET-MAD and D3(BJ) (148 atoms): 539 s on 16 vCPUs (Intel Xeon).", "rev-vdW-DF2 single point in our DFT code, with a search for lower electronic states, 2 runs (144 to 148 atoms): 128 to 228 s each on 16 vCPUs (AMD EPYC, AMD EPYC 9755).", "RPBE single point in our DFT code, with a search for lower electronic states, 2 runs (144 to 148 atoms): 96 to 173 s each on 16 vCPUs (AMD EPYC, AMD EPYC 9755).", "HSE06-D3(BJ) single point in our DFT code, with a search for lower electronic states (148 atoms): 36 s on one H100.", "rev-vdW-DF2 single point of a molecule in our DFT code, with a search for lower electronic states (4 atoms): 9 s on 8 vCPUs (AMD EPYC).", "RPBE single point of a molecule in our DFT code, with a search for lower electronic states (4 atoms): 6 s on 8 vCPUs (AMD EPYC).", "HSE06-D3(BJ) single point of a molecule in our DFT code, with a search for lower electronic states (4 atoms): 12 s on 8 vCPUs (AMD EPYC).", "HSE06-D3(BJ) single point in our DFT code, with a search for lower electronic states (144 atoms): 19 s on one H200.", "rev-vdW-DF2 single points on 3 structures in our DFT code, with a search for lower electronic states (148 atoms): 406 s on 16 vCPUs (AMD EPYC).", "RPBE single points on 3 structures in our DFT code, with a search for lower electronic states (148 atoms): 322 s on 16 vCPUs (AMD EPYC).", "HSE06-D3(BJ) single points on 3 structures in our DFT code, with a search for lower electronic states (148 atoms): 69 s on one H200.", "r²SCAN+rVV10 force constants by finite differences in our DFT code, 4 runs (144 to 148 atoms): 1,228 to 1,762 s each on 16 vCPUs (AMD EPYC).", "r²SCAN+rVV10 force constants by finite differences in our DFT code (4 atoms): 39 s on 8 vCPUs (AMD EPYC)."]}